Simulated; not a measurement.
{"formula": "Y2NiP2", "space_group": "P6_3/mmc", "property": "relaxed structure and formation energy", "method": {"name": "r²SCAN", "program": "dft", "known_error": "On compounds other than oxides and halides in our tests, it missed measured formation enthalpies by 0.06 eV per atom and volumes by 1.6% on average. Its competing phases and elements may have used one too. Put on one zero, their energies agreed within 0.13 meV per atom in nine of ten, but about one magnetic run in fifty ended in another state."}, "notes": ["A learned potential took the relaxation's first steps, and DFT finished it. No distortion of lower symmetry was looked for, except any that an order of spins or orbitals brings, so the crystal may be unstable against one.", "The hull is built from a list of measured and predicted phases of these elements, in the same method. Most of those were relaxed by a learned potential and then loosely by DFT, which in a few left the potential's cell as it was.", "In our tests the cohesive energies of 22 transition metals missed by 0.4 eV per atom on average, and a compound carries its elements' errors in proportion.", "The states at the Fermi level are averaged over about 0.1 eV.", "A label such as P1 counts that element's sites, in the structure's order.", "The formation energy is relative to hcp Y (ferromagnetic in r²SCAN, unlike the real metal; the moments lower that metal by about 40 meV per Y atom), ferromagnetic fcc Ni and black P (measured enthalpies usually start from red P or else from white P, which lies higher).", "Our list of phases has no other structure of this formula, so none was compared."], "structure": {"cell": {"a": 3.939, "c": 14.217}, "sites": [["Y", "4f", "1/3", "2/3", 0.6157], ["Ni", "2b", 0, 0, 0.25], ["P", "2a", 0, 0, 0], ["P", "2c", "1/3", "2/3", 0.25]], "relaxed_in": "r²SCAN", "before_relaxation": {"source": "a calculated one from the Alexandria database", "space_group": "P6_3/mmc", "cell": {"a": 3.946, "c": 14.273}, "sites": [["Y", "4f", "1/3", "2/3", 0.6144], ["Ni", "2b", 0, 0, 0.25], ["P", "2a", 0, 0, 0], ["P", "2c", "1/3", "2/3", 0.25]]}}, "values": {"formation_energy_eV_per_atom": -1.532, "energy_above_hull_meV_per_atom": 17, "cohesive_energy_eV_per_atom": 5.47, "band_gap_eV": 0.0, "states_at_fermi_level_per_eV_per_atom": 0.31, "unenhanced_sommerfeld_coefficient_mJ_per_K2_per_mol_of_atoms": 0.72, "density_g_per_cm3": 5.19, "volume_Å3_per_atom": 19.11, "magnetic_order": "none", "dimensions_of_bonding": 3, "is_polar": false, "nearest_neighbours_Å": {"Ni–P": 2.27, "Y–P": 2.81}, "neighbours": {"Y": "6 P (3 at 2.81 and 3 at 2.97 Å) and 3 Ni at 2.97 Å [YP₆ octahedron, angles 83 to 94°]", "Ni": "3 P at 2.27 Å and 6 Y at 2.97 Å [NiP₃ trigonal plane]", "P1": "6 Y at 2.81 Å", "P2": "3 Ni at 2.27 Å and 6 Y at 2.97 Å"}, "shortest_distances_of_other_pairs_Å": {"Y–Y": 3.82, "Ni–Ni": 3.94}, "lowest_mixture_of_other_formulas": [{"formula": "YNiP", "space_group": "P6_3/mmc", "share_of_atoms": 0.6, "formation_energy_eV_per_atom": -1.334, "structure_is_from": "the Materials Project"}, {"formula": "YP", "space_group": "Fm-3m", "share_of_atoms": 0.4, "formation_energy_eV_per_atom": -1.872, "structure_is_from": "the Materials Project"}], "energy_above_that_mixture_meV_per_atom": 17}, "notes_on_the_results": {"notes": ["Through its 6 P, Y shares a face with 1 Y, edges with 9 Y and 3 Ni, and corners with 9 Y (Y–P–Y 135 to 180°) and 3 Ni. Through its 3 P, Ni shares edges with 6 Y, and corners with 6 Y and 6 Ni (Ni–P–Ni 120°).", "The relaxed crystal is itself among the listed phases, one from Alexandria.", "No lower state came from starting with parallel or opposed spins."]}, "run_times": {"relaxation_and_ground_state": ["The learned potential PET-OMat, first guess at the structure, which DFT may not use (10 atoms): 12 s on 4 vCPUs (AMD EPYC).", "r²SCAN single point, 9 runs (10 atoms): from 7 s (243 k-points, light settings) to 19 s (676 k-points) on 4 vCPUs (AMD EPYC), summing to 1.9 min.", "r²SCAN single point, 3 runs (20 atoms, spin-polarised, light settings): from 14 s (162 k-points) to 18 s (150 k-points) on 16 vCPUs (AMD EPYC), summing to 50 s.", "r²SCAN relaxation (10 atoms, 300 k-points, 5 steps): 8 s on 16 vCPUs (AMD EPYC).", "r²SCAN single point with band energies (10 atoms, 300 k-points, bands at 123 k-points): 10 s on 16 vCPUs (AMD EPYC).", "Together these used 26 vCPU-minutes."]}}